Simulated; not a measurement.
{"material": "amorphous SiO₂/largely crystalline HfO₂ with an oxide layer of 75% Na and 25% In", "family": "dipole layers between amorphous silica and largely crystalline hafnia", "design": {"dopant": "In", "codopant": "Na", "share": 75}, "added_cations_1e14_per_cm2": {"In": 1.81, "Na": 5.44}, "method": "Learned potentials made this structure. NEP89 quenched the two films, and PET-MAD relaxed them, and then, with every mass set to 25 u, melted the middle of the stack at 5000 K, held it at 3200 K for 4.5 ps, cooled it to 1400 K in 9 ps and then to 100 K, and relaxed it. r²SCAN at 500 eV (PAW, Γ point, dipole correction) then relaxed it for up to 12 steps, towards 0.12 eV/Å. Atoms tagged 0 stayed where the potentials put them, and those tagged 2 moved as one body. The undoped stacks' and crystalline oxides' values were calculated beforehand in the DFT code, with the same PAW files. A threshold shift is the vacuum step of a blank, which is the same stack with a layer of HfO₂, less this stack's.", "check_against_measurements": "This method missed its check: for six elements, differences between mean shifts were 0.32 V off, where 0.25 was allowed and predicting no change gives 0.44. That supports a large change's direction, and not its size. The other quantities are unchecked. No measured shift was compared for In. No measured shift was compared for Na.", "limits": "There is no silicon channel, gate metal or fixed charge, and the layer was put at the interface by hand. The potentials have no explicit long-range electrostatics. PET-MAD's energies favour large dipoles more than r²SCAN's do, so it probably exaggerates differences between layers. The slab's free faces can set its gap. The melt's height is fixed by an assumed volume for each oxide, which the added thickness mostly repeats.", "note": "This is one small glass. Its step scatters from glass to glass by 0.6 to 1.2 V, depending on the layer, so only the mean of many is a prediction. A state's shares are as the DFT code divides it among the atoms, and another division would give other shares.", "zero_of_the_shifts": "The blank only adds HfO₂ to HfO₂, which should shift nothing, yet its vacuum step lies 0.26 ± 0.05 V from that of the stack with no layer, for an unknown cause. So the zero of these shifts is unsure by about that much, and those from the blank were mostly more negative than the measured ones.", "threshold_shift_of_all_cells_V": {"mean": -1.382, "standard_error": 0.087, "cells": 126, "mean_from_the_stack_with_no_layer": -1.115}, "r2SCAN": {"vacuum_step_hafnia_less_silica_eV": 0.565, "slab_gap_eV": 2.706, "highest_filled_state_shares": {"O": 0.93, "Si": 0.0, "Hf": 0.01, "Na": 0.03, "In": 0.03}, "lowest_empty_state_shares": {"O": 0.57, "Si": 0.1, "Hf": 0.02, "Na": 0.14, "In": 0.16}, "threshold_shift_V": -1.591, "largest_force_left_eV_per_angstrom": 0.108, "dopants": {"In": {"effective_coordination_number": 3.86, "oxygen_bond_angstrom": 2.065, "share_of_its_oxygens_on_Si": 0.12, "share_of_its_oxygens_on_Hf": 0.75}, "Na": {"effective_coordination_number": 3.51, "oxygen_bond_angstrom": 2.318, "share_of_its_oxygens_on_Si": 0.18, "share_of_its_oxygens_on_Hf": 0.76}}, "Si_O_Si_bridges": 47, "oxygens_on_one_Si": 2, "O_O_bonds": 0}, "structure_from_the_learned_potentials": {"cell_angstrom": [10.5, 10.5, 28.0], "elements": "O Si O Si O O O O O O Si O Si O O O O Si O Si O O O Si O O Si O O O O Si Si Si O O Si O Si O O O O O O O Si Si Si O Si O Si Si O Si O O O O Si O Si Si O O O O O O Si O O Hf O O O O O O O Hf O O Hf O O Hf Hf Hf Hf O O O O O Hf O O O O O Hf O Hf Hf Hf O Hf O Hf Hf O O O Hf O Hf Hf O O O O Hf O O O O O O Hf O O Hf O O Hf O O Hf Hf O O O Na Na O Na Na O O O Na Na O In In O", "tags": "10001100010110110101101110011001111100011100111000100111100001000000010011211212221112221112221121211221212112211211211221221222211222112112221111111111111111", "positions_angstrom": [[1.163, 2.735, 10.434], [8.499, 0.38, 6.286], [6.005, 5.307, 7.878], [9.253, 5.872, 6.821], [7.231, 2.209, 11.862], [7.024, 3.872, 9.787], [2.183, 1.842, 8.067], [8.112, 10.235, 7.729], [0.698, 2.908, 6.146], [6.125, 9.058, 9.189], [9.8, 2.844, 6.993], [9.733, 6.107, 10.366], [0.978, 1.713, 9.187], [5.594, 0.103, 7.26], [3.005, 3.598, 12.026], [9.052, 0.554, 11.028], [1.512, 9.627, 7.735], [6.333, 8.585, 10.714], [10.091, 1.973, 8.33], [8.942, 7.316, 9.643], [4.428, 3.874, 9.708], [7.318, 10.379, 5.274], [6.8, 1.027, 9.583], [4.149, 4.421, 11.217], [5.338, 6.654, 14.312], [7.854, 5.862, 5.989], [1.434, 7.113, 5.972], [0.191, 9.356, 12.145], [2.833, 8.207, 9.699], [1.994, 0.681, 5.706], [9.397, 4.352, 7.36], [0.816, 8.04, 12.91], [10.218, 9.967, 10.717], [1.389, 3.222, 11.976], [8.448, 3.961, 15.247], [4.913, 8.117, 11.338], [5.011, 2.874, 6.071], [5.503, 6.865, 5.771], [4.252, 7.87, 5.779], [7.517, 7.454, 10.506], [10.131, 6.831, 12.836], [0.881, 0.277, 9.957], [9.069, 6.907, 8.084], [4.816, 9.271, 5.063], [9.686, 8.742, 9.811], [3.636, 5.925, 10.987], [7.087, 3.792, 11.404], [2.5, 8.381, 8.127], [2.096, 2.129, 6.462], [8.59, 2.023, 6.264], [3.414, 7.514, 11.053], [5.71, 4.23, 5.49], [5.738, 3.947, 8.754], [9.745, 5.546, 11.864], [8.299, 4.711, 12.075], [7.464, 0.805, 11.047], [0.485, 4.574, 12.127], [1.685, 7.072, 7.591], [0.053, 6.23, 5.853], [9.991, 10.393, 5.98], [1.025, 9.971, 6.205], [5.627, 4.305, 11.987], [6.66, 10.376, 8.441], [6.28, 5.552, 6.277], [3.852, 8.416, 7.246], [5.303, 1.534, 5.189], [3.381, 3.003, 6.037], [5.571, 2.79, 7.616], [1.128, 8.597, 5.377], [0.868, 2.314, 13.216], [5.718, 0.02, 5.636], [2.946, 6.941, 5.286], [1.23, 2.609, 18.965], [8.241, 9.299, 17.498], [6.478, 9.222, 21.117], [6.475, 5.293, 17.254], [1.227, 7.856, 19.16], [6.476, 3.975, 21.119], [9.903, 5.303, 17.347], [8.229, 3.649, 22.93], [8.228, 8.9, 22.93], [4.726, 5.089, 21.412], [2.84, 0.098, 17.282], [1.192, 0.086, 19.277], [10.033, 1.474, 18.678], [9.977, 9.223, 21.114], [1.235, 1.207, 22.877], [8.227, 10.338, 21.404], [1.36, 4.132, 17.462], [2.972, 1.494, 18.776], [8.202, 4.09, 17.32], [9.98, 1.248, 20.923], [4.729, 1.207, 22.876], [2.974, 3.976, 21.119], [4.762, 2.619, 19.145], [2.275, 7.729, 12.203], [4.728, 10.337, 21.405], [6.515, 0.06, 17.448], [1.225, 3.647, 22.937], [1.049, 8.404, 14.434], [4.714, 7.849, 18.991], [6.477, 6.499, 20.927], [2.977, 7.753, 22.509], [8.185, 5.332, 19.237], [2.976, 2.5, 22.504], [4.761, 4.03, 17.726], [9.978, 2.502, 22.505], [3.162, 5.394, 17.303], [1.207, 9.254, 17.739], [1.223, 8.9, 22.931], [1.227, 5.088, 21.412], [9.938, 6.678, 18.82], [6.437, 8.049, 17.199], [2.98, 1.253, 20.917], [8.315, 0.12, 19.228], [2.995, 6.751, 18.804], [4.723, 3.647, 22.933], [6.49, 6.702, 18.78], [4.67, 9.361, 17.529], [9.98, 3.972, 21.118], [8.22, 1.21, 22.874], [1.272, 5.343, 19.183], [1.233, 6.46, 22.881], [1.226, 10.339, 21.404], [8.217, 7.857, 18.979], [2.982, 6.503, 20.925], [2.976, 9.227, 21.122], [9.977, 6.499, 20.927], [8.229, 6.459, 22.882], [8.306, 2.619, 18.738], [6.523, 1.493, 18.803], [6.475, 1.25, 20.918], [4.728, 8.897, 22.93], [6.478, 7.751, 22.509], [6.332, 2.783, 17.094], [10.043, 0.044, 17.196], [9.978, 7.755, 22.506], [4.776, 5.332, 19.298], [2.873, 8.108, 17.178], [6.475, 2.502, 22.502], [8.229, 5.089, 21.41], [4.727, 6.456, 22.887], [4.665, 0.111, 19.216], [3.087, 2.897, 17.229], [10.337, 6.613, 15.463], [6.671, 4.953, 14.278], [4.87, 9.665, 15.51], [9.928, 10.04, 14.723], [2.84, 9.778, 14.846], [1.27, 4.689, 15.463], [6.812, 9.896, 11.614], [10.054, 8.047, 17.23], [6.359, 0.976, 15.466], [3.189, 6.375, 15.214], [8.0, 9.311, 15.411], [10.376, 3.355, 14.819], [6.297, 8.21, 15.012], [10.25, 2.75, 16.913]]}, "structure_after_r2SCAN": {"cell_angstrom": [10.5, 10.5, 28.0], "elements": "O Si O Si O O O O O O Si O Si O O O O Si O Si O O O Si O O Si O O O O Si Si Si O O Si O Si O O O O O O O Si Si Si O Si O Si Si O Si O O O O Si O Si Si O O O O O O Si O O Hf O O O O O O O Hf O O Hf O O Hf Hf Hf Hf O O O O O Hf O O O O O Hf O Hf Hf Hf O Hf O Hf Hf O O O Hf O Hf Hf O O O O Hf O O O O O O Hf O O Hf O O Hf O O Hf Hf O O O Na Na O Na Na O O O Na Na O In In O", "tags": "10001100010110110101101110011001111100011100111000100111100001000000010011211212221112221112221121211221212112211211211221221222211222112112221111111111111111", "positions_angstrom": [[1.2, 2.83, 10.322], [8.499, 0.38, 6.286], [6.005, 5.307, 7.878], [9.253, 5.872, 6.821], [7.298, 2.225, 11.837], [7.032, 3.87, 9.765], [2.183, 1.842, 8.067], [8.112, 10.235, 7.729], [0.698, 2.908, 6.146], [6.168, 9.046, 9.178], [9.8, 2.844, 6.993], [9.826, 6.142, 10.362], [0.985, 1.732, 9.174], [5.594, 0.103, 7.26], [3.038, 3.616, 11.973], [9.085, 0.556, 10.975], [1.512, 9.627, 7.735], [6.382, 8.591, 10.714], [10.091, 1.973, 8.33], [8.999, 7.331, 9.646], [4.427, 3.869, 9.682], [7.318, 10.379, 5.274], [6.805, 1.032, 9.571], [4.194, 4.43, 11.194], [5.646, 6.707, 13.855], [7.854, 5.862, 5.989], [1.434, 7.113, 5.972], [0.252, 9.351, 12.089], [2.857, 8.214, 9.681], [1.994, 0.681, 5.706], [9.397, 4.352, 7.36], [0.908, 8.07, 12.881], [10.259, 9.977, 10.687], [1.446, 3.202, 11.885], [8.689, 3.931, 14.949], [4.941, 8.162, 11.292], [5.011, 2.874, 6.071], [5.503, 6.865, 5.771], [4.252, 7.87, 5.779], [7.582, 7.478, 10.506], [10.252, 6.828, 12.818], [0.925, 0.313, 9.958], [9.069, 6.907, 8.084], [4.816, 9.271, 5.063], [9.742, 8.762, 9.756], [3.714, 5.937, 10.93], [7.126, 3.812, 11.39], [2.5, 8.381, 8.127], [2.096, 2.129, 6.462], [8.59, 2.023, 6.264], [3.472, 7.516, 11.021], [5.71, 4.23, 5.49], [5.738, 3.947, 8.754], [9.804, 5.552, 11.856], [8.336, 4.754, 11.998], [7.501, 0.821, 11.026], [0.49, 4.513, 12.121], [1.685, 7.072, 7.591], [0.053, 6.23, 5.853], [9.991, 10.393, 5.98], [1.025, 9.971, 6.205], [5.654, 4.277, 11.955], [6.66, 10.376, 8.441], [6.28, 5.552, 6.277], [3.852, 8.416, 7.246], [5.303, 1.534, 5.189], [3.381, 3.003, 6.037], [5.571, 2.79, 7.616], [1.128, 8.597, 5.377], [0.972, 2.159, 13.008], [5.718, 0.02, 5.636], [2.946, 6.941, 5.286], [1.557, 2.488, 18.586], [8.564, 9.192, 17.128], [6.811, 9.095, 20.732], [6.777, 5.186, 16.854], [1.556, 7.741, 18.75], [6.809, 3.848, 20.733], [10.241, 5.186, 17.012], [8.562, 3.522, 22.544], [8.561, 8.773, 22.545], [5.059, 4.962, 21.027], [3.158, -0.014, 16.881], [1.526, -0.046, 18.874], [10.353, 1.342, 18.327], [10.31, 9.096, 20.728], [1.568, 1.08, 22.492], [8.56, 10.211, 21.018], [1.699, 4.014, 17.12], [3.291, 1.36, 18.399], [8.52, 3.974, 17.043], [10.313, 1.121, 20.537], [5.062, 1.08, 22.491], [3.307, 3.849, 20.734], [5.078, 2.497, 18.784], [2.336, 7.714, 12.151], [5.062, 10.21, 21.019], [6.83, -0.053, 17.082], [1.558, 3.52, 22.552], [1.225, 8.499, 14.364], [5.049, 7.743, 18.591], [6.81, 6.372, 20.542], [3.31, 7.626, 22.123], [8.49, 5.21, 18.846], [3.31, 2.373, 22.119], [5.079, 3.898, 17.375], [10.311, 2.375, 22.12], [3.488, 5.271, 16.93], [1.523, 9.125, 17.317], [1.556, 8.773, 22.546], [1.56, 4.96, 21.026], [10.256, 6.576, 18.456], [6.77, 7.935, 16.775], [3.313, 1.126, 20.531], [8.647, -0.014, 18.84], [3.324, 6.639, 18.428], [5.056, 3.52, 22.547], [6.8, 6.596, 18.388], [4.994, 9.258, 17.138], [10.313, 3.845, 20.733], [8.553, 1.083, 22.489], [1.616, 5.23, 18.812], [1.566, 6.332, 22.495], [1.559, 10.212, 21.018], [8.514, 7.738, 18.603], [3.315, 6.376, 20.539], [3.309, 9.1, 20.737], [10.31, 6.372, 20.542], [8.562, 6.332, 22.497], [8.621, 2.49, 18.43], [6.841, 1.37, 18.44], [6.808, 1.122, 20.533], [5.062, 8.77, 22.545], [6.811, 7.624, 22.124], [6.671, 2.672, 16.752], [10.363, -0.058, 16.817], [10.311, 7.628, 22.121], [5.104, 5.222, 18.915], [3.211, 7.982, 16.785], [6.808, 2.375, 22.117], [8.562, 4.962, 21.024], [5.06, 6.329, 22.501], [4.978, -0.011, 18.823], [3.417, 2.767, 16.857], [10.643, 6.491, 15.204], [6.837, 4.985, 14.384], [5.177, 9.626, 15.128], [10.211, 10.282, 14.471], [3.124, 9.919, 14.566], [1.581, 4.56, 15.121], [6.853, 9.913, 11.597], [10.34, 7.934, 16.883], [6.689, 0.912, 15.111], [3.564, 6.411, 14.934], [8.323, 9.327, 15.026], [10.583, 3.304, 14.576], [6.633, 8.226, 14.603], [10.502, 2.644, 16.601]]}, "run_times": ["melt and quench of 2 cells with the learned potential PET-MAD, 64 runs (158 atoms): 2,750 to 7,012 s each on 4 vCPUs (AMD EPYC, Intel Xeon).", "r²SCAN relaxation, 126 runs (158 atoms): 117 to 786 s each on 16 vCPUs (AMD EPYC, Intel Xeon).", "HSE06 single point, 4 runs (158 atoms): 365 to 646 s each on 16 vCPUs (AMD EPYC)."]}